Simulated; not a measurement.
{"formula": "Fe3(PO4)2·8H2O", "space_group": "C2/m", "property": "band gap and magnetic moments under pressure", "method": {"name": "r²SCAN+U+rVV10 (U = 2.5 eV on Fe), from cells of slightly less and more volume with the shape and atoms relaxed, at 0 K", "program": "dft", "known_error": "In our tests of r²SCAN on nine mostly stiff crystals without moments, the gap's dE/d ln V was on average 1.0 eV from the measured one and its dE/dP 7 meV per GPa, though a soft crystal's error per GPa can be many times that, and those tests say nothing of a magnet's slopes."}, "notes": ["Its molecules, chains or layers are only weakly bound to one another, so the modulus, and any slope per GPa, is rough.", "The remaining notes are on the crystal's structure and ground state.", "In our tests on oxides, the gap in r²SCAN with a U missed measured ones by 0.5 eV on average, and was about as often too wide as too narrow.", "r²SCAN+U+rVV10 can choose the wrong magnetic order, or give one to a crystal that really has none."], "caution": "Some of these results are doubtful; see the notes after them.", "structure": {"cell": {"a": 10.027, "b": 13.078, "c": 4.693, "beta": 104.25}, "sites": [["Fe", "2a", 0, 0, 0], ["Fe", "4g", 0, 0.3862, 0], ["H", "8j", 0.0399, 0.2137, 0.2894], ["H", "8j", 0.1295, 0.0845, 0.6343], ["H", "8j", 0.1317, 0.2971, 0.49], ["H", "8j", 0.1905, 0.1318, 0.9463], ["P", "4i", 0.3135, 0, 0.3753], ["O", "4i", 0.1563, 0, 0.3676], ["O", "4i", 0.3919, 0, 0.6985], ["O", "8j", 0.103, 0.1196, 0.7984], ["O", "8j", 0.1045, 0.2695, 0.29], ["O", "8j", 0.157, 0.4014, 0.7803]], "relaxed_in": "r²SCAN+U+rVV10 (U = 2.5 eV on Fe)", "starting_structure": "a measured one from the Crystallography Open Database"}, "values": {"gap_slope_with_pressure_meV_per_GPa": null, "gap_slope_with_log_volume_eV": null, "least_direct_gap_slope_with_log_volume_eV": null, "log_moment_slope_with_log_volume": 0.01, "hydrostatic_bulk_modulus_GPa": 46.3}, "ground_state": {"method": "r²SCAN+U+rVV10", "program": "dft", "energy_above_hull_meV_per_atom": 0, "band_gap_eV": 3.26, "magnetic_order": "ferrimagnetic", "kind_of_order_is_decided_in_this_method": false}, "notes_on_the_results": {"notes": ["With 2% less and more volume (steps of 0.02 in ln V), and the shape and atoms relaxed, in the same magnetic order, the pressure changes by +0.98 and −0.87 GPa, which is a bulk modulus of 46.3 GPa. Each 1% of volume changes a by 0.24%, b by 0.63% and c by 0.15%, and the angles too.", "The r²SCAN+U+rVV10 gap changes by −4 meV when squeezed and by −52 meV when stretched. Those make no single slope. The squeezed side alone gives a dE/d ln V of 0.21 eV and the stretched side −2.58, and neither counts as a result.", "The least direct gap changes by +1 meV when squeezed and by −53 meV when stretched. Those make no single slope. The squeezed side alone gives a dE/d ln V of −0.05 eV and the stretched side −2.63, and neither counts as a result.", "The integral of the spin density's size, which is 0.32 μB per atom, changes by −0.01% when squeezed and by +0.01% when stretched, so d ln m/d ln V is 0.01. The net moment doesn't change.", "The remaining notes are on the crystal's structure and ground state.", "The magnetic order is undecided, since the lowest states are too close to rank with confidence.", "In rougher runs, whose k-points may differ, another magnetic order has nearly the lowest one's energy, and a gap in r²SCAN+U+rVV10 that is about 0.4 eV narrower."]}, "run_times": {"this_property": ["r²SCAN+U+rVV10 relaxation in a fixed cell, 7 runs (37 atoms, 144 k-points, spin-polarised): from 78 s (1 step) to 4.2 min (8 steps) on 16 vCPUs (AMD EPYC), summing to 21 min.", "r²SCAN+U+rVV10 single point with band energies, 3 runs (37 atoms, 144 k-points, bands at 53 k-points, spin-polarised): 61 to 68 s each on 16 vCPUs (AMD EPYC), summing to 3.2 min.", "Together these used 6.5 vCPU-hours."]}}